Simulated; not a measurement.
{"formula": "Cs2AcNp3O12", "space_group": "C2/m", "property": "magnetic ground state among collinear orders", "method": {"name": "r²SCAN+U (U = 1 eV on Np)", "program": "dft", "known_error": "Our tests don't give its error for the magnetic order of a compound of Np or Pu, and it can choose the wrong order, or give one to a crystal that really has none."}, "notes": ["The moments are spins alone, and a site's is that within a sphere whose radius is about 0.4 of its atom's shortest bond.", "A label such as Np2 counts that element's sites, in the structure's order.", "The values with spin–orbit coupling rest on a further run, with no atom moved and the spins started along c. All the others leave it out. A small change in an actinide's spin doesn't show that the coupling matters little.", "The moments on neptunium are the spins alone, without the orbital moment, which opposes the spin and is usually as large or larger. The real moments on neptunium, and their order, may be quite different, or they may vanish.", "With spin–orbit coupling a gap in r²SCAN+U is usually too narrow, so it needn't be nearer the real one than the gap without.", "With a U, an order of the f orbitals can distort a crystal far more than it really does."], "caution": "Some of these results are doubtful; see the notes after them.", "values": {"magnetic_order": "antiferromagnetic", "kind_of_order_is_decided_in_this_method": true, "net_moment_μB_per_formula_unit": 0.0, "site_moments_μB": {"Np2": [0.92, -0.92], "O4": [0.04, -0.04]}, "with_spin_orbit": {"sizes_of_spin_moments_μB": {"Np": {"from": 0.0, "to": 0.86}}}, "without_it_on_the_same_k_points": {"sizes_of_spin_moments_μB": {"Np": {"from": 0.0, "to": 0.92}}}, "list_of_orders": [{"order": "spins opposed in all of the Np2–Np2 pairs at 4.01 Å, none at 6.41 Å, all at 6.91 Å and all at 7.23 Å", "energy_meV_per_magnetic_atom": -5.6}, {"order": "the ground state's order (spins opposed in all of the Np2–Np2 pairs at 4.01 Å, all at 6.41 Å, all at 6.91 Å and none at 7.23 Å)", "energy_meV_per_magnetic_atom": -5.6}, {"order": "spins opposed in all of the Np2–Np2 pairs at 4.01 Å, all at 6.41 Å, none at 6.91 Å and all at 7.23 Å", "energy_meV_per_magnetic_atom": -5.4}, {"order": "spins opposed in all of the Np2–Np2 pairs at 4.01 Å, none at 6.41 Å, none at 6.91 Å and none at 7.23 Å", "energy_meV_per_magnetic_atom": -5.4}, {"order": "parallel spins", "energy_meV_per_magnetic_atom": 0}]}, "structure": {"cell": {"a": 12.815, "b": 8.018, "c": 7.229, "beta": 119.44}, "sites": [["Cs", "4i", 0.3907, 0, 0.6311], ["Ac", "2a", 0, 0, 0], ["Np", "2c", 0, 0, 0.5], ["Np", "4e", 0.25, 0.25, 0], ["O", "4i", 0.1343, 0, 0.477], ["O", "4i", 0.3111, 0, 0.0164], ["O", "8j", 0.0656, 0.1758, 0.7532], ["O", "8j", 0.1907, 0.1931, 0.1832]], "relaxed_in": "r²SCAN+U (U = 1 eV on Np)", "starting_structure": "a calculated one from the Alexandria database"}, "ground_state": {"method": "r²SCAN+U", "program": "dft", "energy_above_hull_meV_per_atom": 0}, "notes_on_the_results": {"notes": ["By their coarse meshes of k-points, the list's energies can be several meV off.", "The crystal's relaxation moved far from the starting structure.", "The crystal's relaxation began in space group R-3m with 18 atoms in the primitive cell, and didn't keep that symmetry.", "Spins are opposed in all of the Np2–Np2 pairs at 4.01 Å. The spins form alternating (110) layers, 3.3 Å apart.", "This is the lowest state found from 16 collinear starts. The list's distances and energies, per magnetic atom, are from rougher runs with fewer k-points, on the structure relaxed from parallel spins. With the full k-points, and relaxed only where that promised a gain, this state lies 5.6 meV per magnetic atom below parallel spins. Relaxing this order promised next to no gain, so its structure is the one to which the parallel start relaxed. The order that is lowest in the list has no final run to set against this one, so the pattern of the opposed spins is in doubt. The list leaves out further states, from −2.6 up. The atoms that count as magnetic here are 2/3 of the Np.", "The electrons with a U may settle in several states, and this is the lowest that a search found in this cell. The orbitals with a U have less symmetry than the starting structure, and the atoms were free to follow."]}}